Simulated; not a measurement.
{"formula": "TaRuRhGe", "space_group": "I-4m2", "property": "Mössbauer parameters", "of": {"nucleus": "99Ru"}, "method": {"name": "r²SCAN", "program": "dft", "known_error": "In our tests its isomer shifts missed 11 measured ones by 0.06 mm/s on average, of a range of 1.9."}, "notes": ["The parameters are for atoms at rest. Velocities are for the γ ray of 89.4 keV. The coupling is eQVzz, for the excited level's tabulated quadrupole moment Q of +231 mb (Stone, IAEA, INDC(NDS)-0833, 2021).", "The isomer shift is against Ru metal, from the density at the nucleus by a straight line that is fitted to the measured shifts of 11 sites. Four of those are complex ions, which we calculated in salts of our own choice. We haven't compared this nucleus's calculated couplings with measured ones.", "Spin–orbit coupling is left out, which can move the gradients at and beside Ta. In our tests it moved some heavy elements' by next to nothing, and Bi's in Bi₂Se₃ by over half."], "values": {"sites": {"Ru": {"isomer_shift_mm_per_s": -0.39, "quadrupole_coupling_mm_per_s": -0.14, "Vzz_1e21_V_per_m2": -1.81, "asymmetry": 0, "Vzz_axis": "along c"}}}, "structure": {"cell": {"a": 4.01, "c": 7.31}, "sites": [["Ta", "2a", 0, 0, 0], ["Ru", "2c", 0, 0.5, 0.25], ["Rh", "2d", 0, 0.5, 0.75], ["Ge", "2b", 0, 0, 0.5]], "relaxed_in": "r²SCAN", "starting_structure": "a calculated one from the Alexandria database"}, "ground_state": {"method": "r²SCAN", "program": "dft", "energy_above_hull_meV_per_atom": 50, "magnetic_order": "none"}, "notes_on_the_results": {"notes": ["By Löwdin's projections, Ru's d orbitals hold 7.45 electrons, and dxy + dx²−y² − (dxz + dyz)/2 − dz² is −0.07, with z along the axis of Vzz. These counts move charge from anions to cations, so they compare only between sites with like neighbours, and to about 0.03 electron. A positive imbalance makes Vzz more positive, but uneven p orbitals, which aren't counted, often outweigh it."]}, "run_times": {"this_property": ["r²SCAN single point with electric field gradients (4 atoms, 18,000 k-points): 30 s on 16 vCPUs (AMD EPYC).", "r²SCAN single point with electric field gradients (4 atoms, 6,400 k-points): 30 s on 4 vCPUs (AMD EPYC).", "r²SCAN single point (4 atoms, 3,456 k-points): 36 s on 4 vCPUs (AMD EPYC).", "Together these used 12 vCPU-minutes."]}}